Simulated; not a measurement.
{"formula": "AuSc4Se2S", "space_group": "P2/m", "property": "relaxed structure and formation energy", "method": {"name": "r²SCAN", "program": "our DFT code", "known_error": "On compounds other than oxides and halides in our tests, it missed measured formation enthalpies by 0.06 eV per atom and volumes by 1.6% on average. Its competing phases and elements may have used any of our builds. Put on one zero, their energies agreed within 0.13 meV per atom in nine of ten, but about one magnetic run in fifty ended in another state."}, "notes": ["A learned potential took the relaxation's first steps, and DFT finished it. No distortion of lower symmetry was looked for, except any that an order of spins or orbitals brings, so the crystal may be unstable against one.", "The values with spin–orbit coupling rest on a further run, with no atom moved. All the others leave it out. In our tests on six compounds, our DFT code and VASP differed by 0.01 eV per atom on average in the coupling's effect on the formation energy.", "The hull is built from a list of measured and predicted phases of these elements, in the same method. Most of those were relaxed by a learned potential and then loosely by DFT, which in a few left the potential's cell as it was.", "In our tests the cohesive energies of 22 transition metals missed by 0.4 eV per atom on average, and a compound carries its elements' errors in proportion.", "The states at the Fermi level are averaged over about 0.1 eV.", "A label such as Sc1 counts that element's sites, in the structure's order.", "The formation energy is relative to fcc Au, hcp Sc (ferromagnetic in r²SCAN, unlike the real metal; the moments lower that metal by about 40 meV per Sc atom), trigonal Se and orthorhombic S₈.", "Our list of phases has no other structure of this formula, so none was compared."], "structure": {"cell": {"a": 6.685, "b": 3.762, "c": 6.767, "beta": 108.55}, "sites": [["Au", "1a", 0, 0, 0], ["Sc", "2m", 0.2364, 0, 0.741], ["Sc", "2n", 0.2421, 0.5, 0.2522], ["Se", "1e", 0.5, 0.5, 0], ["Se", "1g", 0.5, 0, 0.5], ["S", "1f", 0, 0.5, 0.5]], "relaxed_in": "r²SCAN", "before_relaxation": {"source": "a calculated one from the Alexandria database", "space_group": "P2/m", "cell": {"a": 6.688, "b": 3.768, "c": 6.791, "beta": 108.43}, "sites": [["Au", "1a", 0, 0, 0], ["Sc", "2m", 0.237, 0, 0.7362], ["Sc", "2n", 0.2459, 0.5, 0.2571], ["Se", "1e", 0.5, 0.5, 0], ["Se", "1g", 0.5, 0, 0.5], ["S", "1f", 0, 0.5, 0.5]]}}, "values": {"formation_energy_eV_per_atom": -1.606, "energy_above_hull_meV_per_atom": 77, "cohesive_energy_eV_per_atom": 5.05, "band_gap_eV": 0.0, "states_at_fermi_level_per_eV_per_atom": 0.58, "unenhanced_sommerfeld_coefficient_mJ_per_K2_per_mol_of_atoms": 1.38, "density_g_per_cm3": 5.83, "volume_Å3_per_atom": 20.17, "magnetic_order": "none", "formation_energy_with_spin_orbit_eV_per_atom": -1.624, "band_gap_with_spin_orbit_eV": 0.0, "states_at_fermi_level_with_spin_orbit_per_eV_per_atom": 0.55, "dimensions_of_bonding": 3, "is_polar": false, "nearest_neighbours_Å": {"Sc–S": 2.66, "Au–Sc": 2.7, "Sc–Se": 2.74}, "neighbours": {"Au": "6 Sc (4 at 2.70 and 2 at 2.71 Å) [octahedron, angles 87 to 93°]", "Sc1": "2 S at 2.66 Å, 1 Au at 2.71 Å and 3 Se (1 at 2.76 and 2 at 2.78 Å)", "Sc2": "1 S at 2.68 Å, 2 Au at 2.70 Å and 3 Se (2 at 2.74 and 1 at 2.79 Å) [ScSSe₃, with angles of 87, 89, 90 and 179°]", "Se1": "6 Sc (4 at 2.78 and 2 at 2.79 Å)", "Se2": "6 Sc (4 at 2.74 and 2 at 2.76 Å)", "S": "6 Sc (4 at 2.66 and 2 at 2.68 Å)"}, "shortest_distances_of_other_pairs_Å": {"Sc–Sc": 3.72, "Au–Au": 3.76}, "lowest_mixture_of_other_formulas": [{"formula": "Sc2SeS", "space_group": "P6_3/mmc", "share_of_atoms": 0.5, "formation_energy_eV_per_atom": -2.017, "structure_is_by_analogy": true}, {"formula": "ScSe", "space_group": "P6_3/mmc", "share_of_atoms": 0.25, "formation_energy_eV_per_atom": -1.836, "structure_is_by_analogy": true}, {"formula": "ScAu", "space_group": "Cmcm", "share_of_atoms": 0.25, "formation_energy_eV_per_atom": -0.86, "structure_is_by_analogy": true}], "energy_above_that_mixture_meV_per_atom": 77}, "notes_on_the_results": {"notes": ["Through its 3 Se and 2 S, Sc1 shares edges with 8 Sc, and corners with 9 Sc (Sc–S/Se–Sc 89 to 180°). Through its 3 Se and 1 S, Sc2 shares edges with 5 Sc, and corners with 10 Sc (Sc–S/Se–Sc 87 to 180°). That count leaves out Au.", "The ScSe in the mixture lies 33 meV per atom below a measured form, which is in space group Fm-3m (COD 1537916).", "The ScAu in the mixture lies 5 meV per atom below a measured form, which is in space group Pm-3m (COD 1510291).", "No lower state came from starting with parallel or opposed spins. The first, coarse run had moments, which died in the relaxation."]}, "run_times": {"relaxation_and_ground_state": ["The learned potential PET-MAD, first guess at the structure, which DFT may not use (8 atoms): 16 s on 4 vCPUs (AMD EPYC).", "Our DFT code, r²SCAN single point, 9 runs (8 atoms): from 20 s (224 k-points, light settings) to 88 s (224 k-points, spin-polarised, light settings) on 4 vCPUs (Intel Xeon), summing to 6.1 min.", "Our DFT code, r²SCAN single point, 3 runs: from 9 s (8 atoms, 560 k-points) to 19 s (16 atoms, 120 k-points, spin-polarised, light settings) on 16 vCPUs (AMD EPYC), summing to 37 s.", "Our DFT code, r²SCAN relaxation, 2 runs (8 atoms, 240 k-points, spin-polarised, 5 steps): 15 to 16 s each on 16 vCPUs (AMD EPYC).", "Our DFT code, r²SCAN single point with band energies (8 atoms, 294 k-points, bands at 384 k-points): 17 s on 16 vCPUs (AMD EPYC).", "Our DFT code, r²SCAN single point with density of states (8 atoms, 128 k-points, 1,024-point k-mesh for the density of states): 6 s on 16 vCPUs (AMD EPYC).", "Our DFT code, r²SCAN+SOC single point with density of states (8 atoms, 128 k-points, 1,024-point k-mesh for the density of states): 20 s on 16 vCPUs (AMD EPYC).", "Together these used 55 vCPU-minutes."]}}